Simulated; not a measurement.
{"formula": "In3(BF4)2", "space_group": "R-3m", "property": "Bader charges", "method": {"name": "r²SCAN, with Bader's analysis of the density", "program": "our DFT code", "known_error": "In our tests on over 100 crystals, our DFT code's and VASP's mean charges of an element differed by 0.01 e in the median, and by about 0.3 e at most, in perchlorates, where our DFT code's match a calculation with all the electrons."}, "notes": ["Sites are numbered by element in the order of the structure's list, and are given only where an element's atoms differ by 0.05 e or more.", "A Bader charge is not an oxidation state: in a salt it's usually smaller, and in an alloy it also counts how the atoms share the space.", "Our own script averages the atoms' charges, and gives any maximum of the density on a bond between two like atoms of a non-metal or metalloid to those atoms.", "Electrons between the atoms, as in an electride, count as an atom's unless the density has a maximum there."], "caution": "The crystal's structure or ground state is in some doubt; see the notes after the results.", "structure": {"cell": {"a": 5.147, "c": 29.355}, "sites": [["In", "3a", 0, 0, 0], ["In", "6c", 0, 0, 0.1609], ["B", "6c", 0, 0, 0.4021], ["F", "6c", 0, 0, 0.3543], ["F", "18h", 0.1487, 0.8513, 0.5823]], "relaxed_in": "r²SCAN", "starting_structure": "a calculated one from the Alexandria database"}, "values": {"mean_charges_e": {"In": 0.66, "B": 2.52, "F": -0.88}, "charges_of_unlike_sites_e": {"In1": 0.99, "In2": 0.5}, "mean_basin_volumes_Å3": {"In": 30.1, "B": 1.0, "F": 15.4}}, "ground_state": {"method": "r²SCAN", "program": "our DFT code", "energy_above_hull_meV_per_atom": 61, "magnetic_order": "none"}, "notes_on_the_results": {"notes": ["The basins leave out 4% of the cell, where the density is under 0.001 electrons per bohr³.", "The remaining notes are on the crystal's structure and ground state.", "In our runs, under 1% of the halogen-rich crystals that began from a measured structure were metals without moments. So the real crystal may distort, split its valences or take moments, and have a gap, though HSE06 seldom opened one in such a metal's own structure."]}, "run_times": {"this_property": ["Our DFT code, r²SCAN single point with Bader charges (13 atoms, 400 k-points): 27 s on 4 vCPUs (AMD EPYC)."]}}